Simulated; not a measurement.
{"formula": "Mg5Te4S", "space_group": "I-4m2", "property": "relaxed structure and formation energy", "method": {"name": "r²SCAN+rVV10", "program": "dft", "known_error": "On compounds with a large volume per atom in our tests, it missed measured formation enthalpies by 0.06 eV per atom and volumes by 1.7% on average. Its competing phases and elements may have used one too. Put on one zero, their energies agreed within 0.13 meV per atom in nine of ten, but about one magnetic run in fifty ended in another state."}, "notes": ["A learned potential took the relaxation's first steps, and DFT finished it. No distortion of lower symmetry was looked for, except any that an order of spins or orbitals brings, so the crystal may be unstable against one.", "The values with spin–orbit coupling rest on a further run, with no atom moved. All the others leave it out.", "The hull is built from a list of measured and predicted phases of these elements, in the same method. Most of those were relaxed by a learned potential and then loosely by DFT, which in a few left the potential's cell as it was.", "A label such as Mg1 counts that element's sites, in the structure's order.", "The formation energy is relative to hcp Mg, trigonal Te and orthorhombic S₈.", "Our list of phases has no other structure of this formula, so none was compared.", "The gap in r²SCAN+rVV10 is typically 20 to 30% too narrow, by our tests.", "With spin–orbit coupling a gap in r²SCAN+rVV10 is usually too narrow, so it needn't be nearer the real one than the gap without."], "values": {"formation_energy_eV_per_atom": -1.125, "energy_above_hull_meV_per_atom": 38, "cohesive_energy_eV_per_atom": 3.34, "band_gap_eV": 2.77, "gap_is_direct": true, "least_direct_gap_eV": 2.77, "density_g_per_cm3": 3.57, "volume_Å3_per_atom": 30.86, "magnetic_order": "none", "formation_energy_with_spin_orbit_eV_per_atom": -1.118, "band_gap_with_spin_orbit_eV": 2.52, "least_direct_gap_with_spin_orbit_eV": 2.52, "dimensions_of_bonding": 3, "is_polar": false, "nearest_neighbours_Å": {"Mg–S": 2.51, "Mg–Te": 2.77}, "neighbours": {"Mg1": "4 Te at 2.78 Å [MgTe₄ tetrahedron]", "Mg2": "2 S at 2.51 Å and 2 Te at 2.77 Å [MgS₂Te₂ tetrahedron, angles 106 to 125°]", "Mg3": "4 Te (2 at 2.77 and 2 at 2.78 Å) [MgTe₄ tetrahedron]", "Te1": "4 Mg at 2.78 Å", "Te2": "4 Mg at 2.77 Å", "S": "4 Mg at 2.51 Å"}, "shortest_distances_of_other_pairs_Å": {"Mg–Mg": 3.91}, "lowest_mixture_of_other_formulas": [{"formula": "MgTe", "space_group": "P6_3mc", "share_of_atoms": 0.8, "formation_energy_eV_per_atom": -1.029, "structure_is_from": "the Materials Project"}, {"formula": "MgS", "space_group": "Fm-3m", "share_of_atoms": 0.2, "formation_energy_eV_per_atom": -1.699, "structure_is_from": "the Materials Project"}], "energy_above_that_mixture_meV_per_atom": 38}, "structure": {"cell": {"a": 4.467, "c": 30.93}, "sites": [["Mg", "2a", 0, 0, 0], ["Mg", "4e", 0, 0, 0.2126], ["Mg", "4e", 0, 0, 0.3932], ["Te", "4f", 0, 0.5, 0.0534], ["Te", "4f", 0, 0.5, 0.6599], ["S", "2c", 0, 0.5, 0.25]], "relaxed_in": "r²SCAN+rVV10", "before_relaxation": {"source": "a calculated one, made by putting other elements into a structure from the Materials Project or the Crystallography Open Database and relaxing it with the learned potential PET-OMat", "space_group": "I-4m2", "cell": {"a": 4.511, "c": 31.32}, "sites": [["Mg", "2a", 0, 0, 0], ["Mg", "4e", 0, 0, 0.2125], ["Mg", "4e", 0, 0, 0.3933], ["Te", "4f", 0, 0.5, 0.0534], ["Te", "4f", 0, 0.5, 0.6599], ["S", "2c", 0, 0.5, 0.25]]}}, "notes_on_the_results": {"notes": ["Through their 4 Te, Mg1 and Mg3 each share corners with 12 Mg (Mg–Te–Mg 107 to 111°). Through its 2 Te and 2 S, Mg2 shares corners with 12 Mg (Mg–S/Te–Mg 102 to 125°).", "No moments survive from a start with parallel spins.", "The band gap is direct, at Γ."]}, "run_times": {"relaxation_and_ground_state": ["The learned potential PET-MAD, first guess at the structure, which DFT may not use (10 atoms): 14 s on 4 vCPUs (AMD EPYC).", "r²SCAN+rVV10 single point, 3 runs (10 atoms): from 8 s (25 k-points, spin-polarised) to 23 s (144 k-points) on 4 vCPUs, summing to 40 s.", "r²SCAN+rVV10 relaxation (10 atoms, 25 k-points, 5 steps): 8 s on 4 vCPUs (AMD EPYC 9R45).", "r²SCAN+rVV10 single point with band energies, 4 runs (10 atoms, 25 k-points): from 5 s to 19 s (both of those: bands at 4 k-points) on 4 vCPUs (Intel Xeon), summing to 52 s.", "r²SCAN+rVV10+SOC single point with band energies (10 atoms, 25 k-points, bands at 8 k-points): 17 s on 4 vCPUs (AMD EPYC 9R45).", "r²SCAN+rVV10+SOC single point with band energies (10 atoms, 25 k-points, with a search for the band edges over many further k-points): 3 s on one H100 GPU.", "Together these used 8.7 vCPU-minutes and 3 s of an H100."]}}